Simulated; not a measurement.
{"formula": "AgAlTe2", "space_group": "I-42d", "property": "phonon spectrum", "method": {"name": "harmonic phonons by finite displacements in r²SCAN+rVV10", "program": "The DFT code for the forces and phonopy 4.13 for the interpolation, with our own scripts for the force constants and sums", "known_error": "In our tests of r²SCAN on insulators without moments, the highest optical frequency at Γ, without any longitudinal shift, was typically 1.3% from the measured one (91 crystals) and the entropy at 298 K 1.2% (62), with nine in ten within about 6 and 4%, but one soft polar mode was 30% too low."}, "notes": ["The force constants are from frozen waves at 4 distinct wavevectors, on a superlattice that is at least 12 Å across.", "The LO–TO splitting is from Born charges and ε∞ found by perturbation theory with r²SCAN.", "The optical frequencies at Γ are without the shift of the longitudinal modes.", "The sums over the modes are given whether or not the crystal survives to each temperature, and leave out anharmonicity and thermal expansion.", "An instability between the calculated wavevectors could be missed, as could a weak one to a uniform strain.", "The Debye temperature is that of a Debye spectrum with the same mean frequency, and can lie far from the usual one, which rests on the sound waves.", "The dispersion's lines are in the reciprocal axes of the conventional cell, and run from Γ up to the wave that doubles the primitive cell. A point with * is interpolated, which is least sure for the lowest branches, and can make a real mode imaginary. At ζ = 0 the longitudinal modes have their shift for that direction.", "Wavevectors q are in the reciprocal axes of the conventional cell.", "The values leave out spin–orbit coupling.", "The remaining notes are on the crystal's structure and ground state.", "r²SCAN+rVV10 puts Cu's and Ag's filled d levels too high, so such a compound's gap is typically 0.6 to 1.1 eV too narrow, and can close.", "With spin–orbit coupling a gap in r²SCAN+rVV10 is usually too narrow, so it needn't be nearer the real one than the gap without."], "structure": {"cell": {"a": 6.344, "c": 12.019}, "sites": [["Ag", "4a", 0, 0, 0], ["Al", "4b", 0, 0, 0.5], ["Te", "8d", 0.2706, 0.25, 0.125]], "relaxed_in": "r²SCAN+rVV10", "starting_structure": "a measured one from the Crystallography Open Database"}, "values": {"has_imaginary_modes": false, "highest_frequency_cm-1": 336, "optical_frequencies_at_gamma_cm-1": [29, 29, 56, 56, 75, 75, 120, 120, 122, 130, 133, 134, 136, 136, 149, 288, 294, 294, 316, 316, 318], "highest_longitudinal_frequency_at_gamma_cm-1": 332, "frequencies_at_zone_boundary_cm-1": {"q = (0, 0, 1)": [27, 27, 42, 42, 43, 43, 62, 62, 95, 95, 121, 121, 130, 130, 134, 134, 143, 143, 287, 287, 315, 315, 335, 335], "q = (1/2, 1/2, 0)": [29, 29, 35, 35, 42, 42, 68, 68, 103, 103, 118, 118, 130, 130, 133, 133, 147, 147, 293, 293, 313, 313, 325, 325], "q = (1/2, 0, 1/2)": [31, 33, 38, 45, 52, 59, 68, 74, 93, 95, 111, 116, 122, 132, 139, 141, 141, 148, 289, 291, 305, 312, 316, 334]}, "dispersion_cm-1": {"(ζ, 0, 0)": {"ζ = 0": [0, 0, 0, 29, 29, 56, 57, 75, 76, 120, 122, 122, 130, 133, 134, 136, 138, 149, 288, 294, 299, 316, 318, 332], "ζ = 1/4*": [22, 24, 33, 35, 44, 57, 58, 73, 75, 110, 117, 123, 127, 134, 135, 140, 140, 147, 287, 293, 302, 314, 316, 333], "ζ = 1/2*": [31, 36, 37, 42, 56, 61, 61, 74, 85, 101, 112, 117, 120, 132, 139, 141, 141, 148, 289, 291, 305, 312, 316, 334], "ζ = 3/4*": [30, 34, 41, 43, 48, 50, 63, 69, 96, 101, 112, 118, 125, 131, 134, 138, 143, 146, 289, 293, 309, 309, 329, 336], "ζ = 1": [27, 27, 42, 42, 43, 43, 62, 62, 95, 95, 121, 121, 130, 130, 134, 134, 143, 143, 287, 287, 315, 315, 335, 335]}, "(ζ, ζ, 0)": {"ζ = 0": [0, 0, 0, 29, 29, 56, 57, 75, 76, 120, 122, 122, 130, 133, 134, 136, 138, 149, 288, 294, 299, 316, 318, 332], "ζ = 1/8*": [16, 18, 29, 33, 34, 57, 57, 74, 75, 113, 118, 126, 130, 132, 132, 139, 140, 148, 287, 294, 301, 316, 317, 331], "ζ = 1/4*": [28, 28, 33, 35, 54, 55, 63, 70, 74, 107, 115, 125, 126, 130, 137, 140, 142, 148, 288, 293, 305, 314, 321, 328], "ζ = 3/8*": [30, 32, 34, 36, 46, 50, 64, 71, 88, 108, 117, 120, 127, 130, 135, 139, 142, 148, 292, 293, 310, 314, 324, 325], "ζ = 1/2": [29, 29, 35, 35, 42, 42, 68, 68, 103, 103, 118, 118, 130, 130, 133, 133, 147, 147, 293, 293, 313, 313, 325, 325]}, "(0, 0, ζ)": {"ζ = 0": [0, 0, 0, 29, 29, 56, 57, 75, 75, 120, 120, 122, 130, 134, 136, 136, 137, 149, 294, 294, 314, 316, 316, 318], "ζ = 1/4*": [11, 11, 24, 30, 30, 55, 56, 74, 74, 120, 120, 123, 131, 131, 136, 136, 137, 149, 292, 292, 314, 317, 320, 320], "ζ = 1/2*": [21, 21, 33, 33, 40, 51, 61, 70, 70, 121, 121, 121, 127, 132, 135, 135, 137, 148, 289, 289, 314, 317, 327, 327], "ζ = 3/4*": [26, 26, 38, 38, 43, 46, 65, 65, 77, 110, 121, 121, 128, 132, 135, 135, 139, 146, 288, 288, 314, 316, 333, 333], "ζ = 1": [27, 27, 42, 42, 43, 43, 62, 62, 95, 95, 121, 121, 130, 130, 134, 134, 143, 143, 287, 287, 315, 315, 335, 335]}}, "density_of_states": {"bin_width_cm-1": 20, "percent_of_modes": [0, 14, 11, 9, 3, 12, 18, 8, 0, 0, 0, 0, 0, 0, 8, 10, 7]}, "mean_frequency_cm-1": 145, "mean_frequency_by_element_cm-1": {"Ag": 79, "Al": 280, "Te": 110}, "debye_temperature_of_the_mean_frequency_K": 277, "widest_gap_cm-1": 137, "branch_groups": [{"branches": 18, "range_cm-1": [0, 150], "kinetic_energy_percent": {"Te": 63, "Ag": 33}}, {"branches": 6, "range_cm-1": [287, 336], "kinetic_energy_percent": {"Al": 88, "Te": 12}}], "zero_point_energy_meV_per_atom": 26.9, "vibrational_free_energy_meV_per_atom": {"50 K": 25, "100 K": 18, "200 K": -9, "298 K": -47, "600 K": -206, "1000 K": -477}, "vibrational_entropy_J_per_K_mol_atoms": {"50 K": 8.6, "100 K": 18.5, "200 K": 32.4, "298 K": 41.6, "600 K": 58.5, "1000 K": 71.1}, "isochoric_heat_capacity_J_per_K_mol_atoms": {"50 K": 11.2, "100 K": 17.5, "200 K": 22.1, "298 K": 23.6, "600 K": 24.6, "1000 K": 24.8}, "isochoric_specific_heat_at_298_K_J_per_g_K": 0.242, "mean_on_site_force_constant_N_per_m": {"Ag": 52, "Al": 135, "Te": 121}, "rms_displacement_along_one_axis_at_298_K_Å": {"Ag": 0.171, "Al": 0.119, "Te": 0.124}, "rms_displacement_along_one_axis_at_0_K_Å": {"Ag": 0.053, "Al": 0.055, "Te": 0.042}, "rms_displacement_by_axis_at_298_K_Å": {"Ag": {"c": 0.174, "perpendicular to c": 0.17}, "Al": {"c": 0.118, "perpendicular to c": 0.12}, "Te": {"c": 0.13, "perpendicular to c": 0.121}}}, "ground_state": {"method": "r²SCAN+rVV10", "program": "dft", "energy_above_hull_meV_per_atom": 0, "magnetic_order": "none"}, "notes_on_the_results": {"notes": ["The zone's boundary is listed only where a wave doubles the cell. The softest mode there has 57% of its kinetic energy on Ag and 43% on Te, and moves the atoms mostly perpendicular to c. Ag moves furthest."]}, "run_times": {"this_property": ["r²SCAN+rVV10 single point (8 atoms, 128 k-points): 18 s on 4 vCPUs (AMD EPYC).", "r²SCAN+rVV10 single point, 31 runs: from 10 s (8 atoms, 128 k-points) to 22 s (16 atoms, 64 k-points) on 16 vCPUs (AMD EPYC), summing to 8.3 min.", "r²SCAN DFPT permittivity and Born charges with their ground state (8 atoms, 75 k-points, 6×6×6 k-mesh for the density and further k-points of its own for the field's response): 1.7 min on 16 vCPUs (Intel Xeon).", "phonopy, phonon spectrum and thermal properties from given force constants (8 atoms): 2 s on 4 vCPUs (Intel Xeon).", "phonopy, phonon density of states from given force constants (8 atoms): 3 s on 4 vCPUs (Intel Xeon).", "phonopy, phonon dispersion from given force constants (8 atoms): 2 s on 4 vCPUs (Intel Xeon).", "Together these used 2.7 vCPU-hours."]}}